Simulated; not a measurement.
{"formula": "FeCu3", "space_group": "P4/mmm", "property": "magnetocrystalline anisotropy and orbital moments", "method": {"name": "r²SCAN with spin–orbit coupling, in the projected form, by second variation, summed by tetrahedra", "program": "dft", "known_error": "On 20 ferromagnetic metals in our tests, given their measured structures and orders, it had the measured easy direction for 16 and the anisotropy constant within a factor of two for 10, but another order can reverse its sign. r²SCAN has no unique form for spins that can tilt. On 60 random magnets with small cells, in the DFT code but with smearing, older PAW data and coarser k-meshes, the spin–orbit part in its multicollinear form, which we trust less, differed from the projected form's by a median of 21%, and had the other sign for 6. In the projected form, second variation came within 10% of self-consistent runs for 56 of the 58 of those that had both."}, "notes": ["The anisotropy is for 0 K, and includes the dipolar energy. We haven't tested the orbital moments against measurements.", "An element's sites are numbered as they come in the structure.", "The remaining notes are on the crystal's structure and ground state.", "r²SCAN puts the magnetic metals Cr, Fe and Co too low in energy beside many of their compounds, so one that has been made can seem unstable, most of all where that element is among its competing phases.", "r²SCAN can give a metal moments that are too large, or that the real one lacks, and can choose the wrong order."], "caution": "The crystal's structure or ground state is in some doubt; see the notes after the results.", "values": {"anisotropy_constant_MJ_per_m3": 0.47, "anisotropy_energy_meV_per_magnetic_atom": 0.14, "easy_axis": "c", "direction_is_clear_of_the_k_point_error": true, "orbital_moments_μB": {"spins along c": {"Fe": 0.058, "Cu2": 0.005}, "spins along a": {"Fe": 0.047, "Cu2": 0.005}}}, "structure": {"cell": {"a": 2.522, "c": 7.311}, "sites": [["Fe", "1a", 0, 0, 0], ["Cu", "1b", 0, 0, 0.5], ["Cu", "2h", 0.5, 0.5, 0.2542]], "relaxed_in": "r²SCAN", "starting_structure": "a calculated one from the Alexandria database"}, "ground_state": {"method": "r²SCAN", "program": "dft", "energy_above_hull_meV_per_atom": 76, "magnetic_order": "antiferromagnetic", "kind_of_order_is_decided_in_this_method": false}, "notes_on_the_results": {"notes": ["In the calculated order, spins are parallel out to 7.13 Å, and opposed in all of the Fe–Fe pairs at 7.31 Å and in none at 7.57 Å. The real crystal's pattern can be another.", "Spin–orbit coupling is added to the collinear state by second variation. In r²SCAN the spin moments within atomic spheres are Fe ±2.95, Cu2 ±0.03 μB.", "The easy axis is c. Spins at right angles to it, along a, cost 0.135 meV per magnetic atom more, so K = 0.47 MJ/m³, to within about 0.01 from the k-points and how they are summed.", "In meV per magnetic atom, the energy along a less that along c is made of +0.316 from spin–orbit coupling in second variation with smearing, +0.002 from removing the smearing and −0.183 from the dipolar fields between the atoms (without a sample's shape). Half the change in each element's spin–orbit energy is Fe +0.315, Cu +0.000. That splits what two elements cause together equally between them, and would add up to the first part if second order were exact.", "Orbital moments are means over a site's atoms, projected on orthogonalised (Löwdin) atomic orbitals, in second variation, and positive where parallel to the atom's spin.", "The dipolar part is summed over the spin density of the run without spin–orbit coupling. It leaves out each atom's field on itself, taking an atom to be all the points that lie nearest to it. With touching spheres as the atoms, it would be −0.180 meV per magnetic atom, in place of −0.183.", "In its projected form, r²SCAN sees the spin density only along the direction that is being tested, so a tilt of the spins away from that direction has no exchange field.", "The finest k-mesh has 5,400 points. The directions' energies are summed on it by tetrahedra, which have no smearing but converge more slowly with the k-mesh. The density, the spin and orbital moments and the elements' shares have a Gaussian smearing of 0.1 eV. The PAW data and the cutoff, of 561 eV, are the defaults of the DFT code.", "The remaining notes are on the crystal's structure and ground state.", "The magnetic order is undecided, since the lowest states are too close to rank with confidence."]}, "run_times": {"this_property": ["r²SCAN single point (8 atoms, 675 k-points, spin-polarised): 25 s on 4 vCPUs (Intel Xeon).", "NumPy and SciPy, dipolar sum over the spin density: 4 s on 4 vCPUs (Intel Xeon).", "r²SCAN single point with force-theorem magnetic anisotropy, continued from the converged state (8 atoms, 675 k-points, 5,400-point k-mesh for the non-self-consistent bands, spin-polarised): 5.0 min on 4 vCPUs (Intel Xeon).", "Together these used 22 vCPU-minutes."]}}